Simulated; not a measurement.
{"formula": "SmF3", "space_group": "Pnma", "property": "quasiparticle band gap", "method": {"name": "G₀W₀ from r²SCAN, without phonons or spin–orbit coupling", "program": "our DFT code", "known_error": "In our tests on five crystals with 4f electrons in the core, to which it gave 4 to 7 eV, G₀W₀ from r²SCAN lay 0.4 to 2.2 eV above the measured gap, mostly an edge of absorption, which real 4f levels can lower."}, "notes": ["The 4f electrons of Sm are held in the core, so this is the gap between the other bands, and any 4f level inside it is missed. There is no harder PAW file with that core, so every run has the usual one for Sm.", "Excitons absorb light below this gap: in our calculations on halides by 0.1 eV in a network with a narrow gap, as in PbI₂, and by 0.5 to 2.3 eV where the gap is wide or the complexes are separate, as in NaCl, LiF and Cs₂TiBr₆.", "Our DFT code gives the quasiparticle levels, and our own scripts extrapolate them in plane waves and k-points and interpolate them onto a denser mesh of k-points.", "Coordinates of k are in the reciprocal axes of the conventional cell.", "The remaining notes are on the crystal's structure and ground state.", "Sm is calculated as trivalent, with its 4f electrons held in the core, so their moment and levels are left out. Its PAW file is pslibrary's, regenerated with an added f projector that was set by agreement with VASP.", "Sm's empty 4f level may really lie below the conduction band, and narrow the gap."], "caution": "Some of these results are doubtful; see the notes after them.", "structure": {"cell": {"a": 6.637, "b": 7.023, "c": 4.385}, "sites": [["Sm", "4c", 0.1318, 0.25, 0.0657], ["F", "4c", 0.4811, 0.25, 0.9241], ["F", "8d", 0.1652, 0.5647, 0.8922]], "relaxed_in": "r²SCAN", "starting_structure": "a measured one from the Crystallography Open Database"}, "values": {"band_gap_eV": 12.13, "gap_type": "direct, or nearly so", "valence_top_at": "Γ", "conduction_bottom_at": "Γ", "least_direct_gap_eV": 12.13, "numerical_error_eV": 0.15, "quasiparticle_weight_at_valence_top": 0.8, "quasiparticle_weight_at_conduction_bottom": 0.88, "gap_between_the_same_states_in_r²SCAN_eV": 8.8, "gap_between_the_same_states_with_bare_exchange_eV": 20.7}, "ground_state": {"method": "r²SCAN", "program": "our DFT code", "energy_above_hull_meV_per_atom": 0, "band_gap_eV": 8.75, "magnetic_order_without_4f_moments": "none"}, "notes_on_the_results": {"notes": ["Other k-points, in another valley or along a flat band, lie so near an edge in energy that whether the gap is direct is too close to tell. Taken at face value, the valence band is 0.03 eV lower at the zone-boundary point k = (0, 0, 0.5) than at Γ.", "In r²SCAN the valence-band top is at a point near k = (0.04, 0, 0.47), where G₀W₀'s band is too near its own top to tell which is higher.", "In r²SCAN the conduction-band bottom lies elsewhere, at a point near k = (0.04, 0, 0.47). G₀W₀ puts the band there 0.36 eV above its own bottom.", "On 32 k-points, with the screening and the empty bands cut off at 100 eV, G₀W₀'s gap is an unconverged 11.43 eV. Extrapolating the mesh, from 16 and 32 points, changes that by 0.00 eV. Extrapolating the basis, by runs with harder PAW files and cutoffs of up to 260 eV on a coarser mesh, and by a remainder that is fitted to higher cutoffs in small cells, changes it by +0.70 eV. The numerical error is about ±0.15 eV, mostly from the basis.", "Leaving out phonons usually makes so wide a gap wider than the real one, but G₀W₀ itself can fall short here, and the two errors then partly cancel: against measured gaps with the phonons' narrowing removed, G₀W₀ from r²SCAN was 0.3 eV too narrow in MgO and 0.9 in LiF."]}, "run_times": {"this_property": ["Our DFT code, G₀W₀@r²SCAN quasiparticle energies with their ground state, 5 runs (16 atoms): from 15 s (2 k-points, 528 bands, 100 eV screening cutoff) to 78 s (2 k-points, 2,010 bands, 260 eV screening cutoff) on 4 vCPUs (AMD EPYC), summing to 3.2 min.", "Our DFT code, G₀W₀@r²SCAN quasiparticle energies with their ground state (16 atoms, 32 k-points, 528 bands, 100 eV screening cutoff): 35 s on 16 vCPUs (AMD EPYC).", "Our DFT code, r²SCAN single point with band energies (16 atoms, 48 k-points, bands at 7 k-points): 9 s on 4 vCPUs (AMD EPYC).", "Together these used 23 vCPU-minutes."]}}